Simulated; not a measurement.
{"formula": "C9H15CoNO7P2", "space_group": "Cc", "property": "band gap and magnetic moments under pressure", "method": {"name": "r²SCAN+rVV10, from cells of slightly less and more volume with the shape and atoms relaxed, at 0 K", "program": "dft", "known_error": "In our tests of r²SCAN on nine mostly stiff crystals without moments, the gap's dE/d ln V was on average 1.0 eV from the measured one and its dE/dP 7 meV per GPa, though a soft crystal's error per GPa can be many times that, and those tests say nothing of a magnet's slopes."}, "notes": ["The remaining notes are on the crystal's structure and ground state.", "Without a U, the gap in r²SCAN+rVV10 of a compound with moments on an open d shell can be several times too narrow.", "r²SCAN+rVV10 can choose the wrong magnetic order, or give one to a crystal that really has none."], "structure": {"cell": {"a": 8.457, "b": 26.072, "c": 6.16, "beta": 113.33}, "sites": [["N", "4a", 0.004, 0.1169, -0.0002], ["H", "4a", 0.0231, 0.2296, 0.7016], ["H", "4a", 0.0563, 0.1538, 0.3329], ["H", "4a", 0.0689, 0.3208, 0.8178], ["H", "4a", 0.0629, 0.4521, 0.2747], ["H", "4a", 0.0661, 0.4441, 0.0253], ["H", "4a", 0.1031, 0.405, 0.7124], ["H", "4a", 0.1336, 0.1358, 0.7836], ["H", "4a", 0.1581, 0.0942, 0.347], ["H", "4a", 0.2469, 0.1539, 0.0842], ["H", "4a", 0.2525, 0.3563, 0.3827], ["H", "4a", 0.2563, 0.0269, 0.6839], ["H", "4a", 0.293, 0.2949, 0.7001], ["H", "4a", 0.3428, 0.204, 0.8211], ["H", "4a", 0.3518, 0.3481, 0.1832], ["H", "4a", 0.475, 0.1451, 0.622], ["Co", "4a", 0.4023, 0.4606, 0.3501], ["C", "4a", 0.0101, 0.2954, 0.9036], ["C", "4a", 0.0386, 0.1154, 0.2539], ["C", "4a", 0.1657, 0.1243, 0.966], ["C", "4a", 0.357, 0.2697, 0.6201], ["C", "4a", 0.3708, 0.3442, 0.3682], ["C", "4a", 0.3827, 0.2183, 0.6852], ["C", "4a", 0.4082, 0.2893, 0.4468], ["C", "4a", 0.4577, 0.1855, 0.5754], ["C", "4a", 0.4856, 0.2561, 0.3402], ["P", "4a", 0.2852, 0.0636, 0.0151], ["P", "4a", 0.3762, 0.4214, 0.8063], ["O", "4a", 0.1378, 0.4436, 0.1951], ["O", "4a", 0.1643, 0.0217, 0.0285], ["O", "4a", 0.2106, 0.387, 0.711], ["O", "4a", 0.3305, 0.0544, 0.7921], ["O", "4a", 0.3488, 0.4699, 0.6553], ["O", "4a", 0.4366, 0.4317, 0.066], ["O", "4a", 0.4521, 0.0686, 0.229]], "relaxed_in": "r²SCAN+rVV10", "starting_structure": "a measured one from the Crystallography Open Database"}, "values": {"gap_slope_with_pressure_meV_per_GPa": null, "gap_slope_with_log_volume_eV": null, "least_direct_gap_slope_with_log_volume_eV": null, "log_moment_slope_with_log_volume": null, "hydrostatic_bulk_modulus_GPa": null}, "ground_state": {"method": "r²SCAN+rVV10", "program": "dft", "energy_above_hull_meV_per_atom": 136, "band_gap_eV": 1.93, "magnetic_order": "antiferromagnetic"}, "notes_on_the_results": {"notes": ["Under pressure the structure rearranges, with atoms moving by up to 0.13 Å, so the numbers that follow may be far off, and don't count as results. With 2% less and more volume (steps of 0.02 in ln V), and the shape and atoms relaxed, in the same magnetic order, the pressure changes by +0.61 and −0.51 GPa, which is a bulk modulus of 27.9 GPa. Each 1% of volume changes a by 0.18%, b by 0.55% and c by 0.20%, and the angles too. The r²SCAN+rVV10 gap changes by −7 meV when squeezed and by +6 meV when stretched, so dE/d ln V is 0.31 eV and dE/dP is −11.2 meV per GPa. The least direct gap changes by −10 meV when squeezed and by +8 meV when stretched, so its dE/d ln V is 0.45 eV and its dE/dP is −16.2 meV per GPa. The integral of the spin density's size, which is 0.09 μB per atom, changes by −0.06% when squeezed and by +0.05% when stretched, so d ln m/d ln V is 0.03."]}, "run_times": {"this_property": ["r²SCAN+rVV10 relaxation in a fixed cell, 9 runs (70 atoms, 72 k-points, spin-polarised): from 5.6 min (2 steps) to 33 min (10 steps) on 16 vCPUs, summing to 2.4 h.", "r²SCAN+rVV10 single point with band energies, 3 runs (70 atoms, 72 k-points, spin-polarised): from 2.8 min to 3.2 min (both of those: bands at 45 k-points) on 16 vCPUs (AMD EPYC), summing to 8.9 min.", "Together these used 41 vCPU-hours."]}}